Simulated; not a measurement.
{"formula": "LuAgSe2", "space_group": "P2_12_12_1", "property": "band gap", "method": {"name": "HSE06, without phonons or spin–orbit coupling, but for the values that name the coupling", "program": "dft", "known_error": "In our tests on 80 compounds of Cu or Ag, HSE06 missed the measured gap by 0.35 eV on average, and was usually too narrow."}, "values": {"band_gap_eV": 2.08, "gap_type": "direct", "valence_top_at": "Γ", "conduction_bottom_at": "Γ", "least_direct_gap_eV": 2.08, "band_gap_with_spin_orbit_eV": 2.07}, "structure": {"cell": {"a": 4.143, "b": 6.815, "c": 13.558}, "sites": [["Ag", "4a", 0.013, 0.2081, 0.377], ["Lu", "4a", 0.2283, 0.7109, 0.3711], ["Se", "4a", 0.2274, 0.585, 0.7261], ["Se", "4a", 0.2323, 0.9827, 0.528]], "relaxed_in": "r²SCAN", "starting_structure": "a calculated one from the Materials Project"}, "ground_state": {"method": "r²SCAN", "program": "dft", "energy_above_hull_meV_per_atom": 6, "band_gap_eV": 1.61, "magnetic_order": "none"}, "notes_on_the_results": {"notes": ["The gap with spin–orbit coupling is HSE06's, less the 0.01 eV that the coupling takes from the gap in r²SCAN on this structure."]}, "run_times": {"this_property": ["HSE06 single point with band energies (16 atoms, 30 k-points, bands at 6 k-points): 77 s on 16 vCPUs (AMD EPYC).", "r²SCAN+SOC single point with band energies (16 atoms, 24 k-points, with a search for the band edges over many further k-points): 2.2 min on 16 vCPUs (AMD EPYC).", "Together these used 56 vCPU-minutes.", "Of these, the runs added for a study of the band edges with spin–orbit coupling (methods run: r²SCAN+SOC) used 36 vCPU-minutes.", "A calculation may also rest on runs that weren't added for it."]}}